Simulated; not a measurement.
{"formula": "V5CrGa2", "space_group": "I4/mmm", "property": "plasma frequency and Fermi velocity", "method": {"name": "r²SCAN", "program": "The DFT code and BoltzTraP2 26.3.1", "known_error": "In our tests on 28 metals, its plasma frequencies missed the measured ones by 13% in the median and were mostly too high, most of all in the magnets Fe and FeSn, at 1.7 and 2.6 times the measured."}, "notes": ["BoltzTraP2 interpolated the bands from 444 irreducible k-points. The sums over the Fermi surface are at 300 K, without spin–orbit coupling. The plasma frequency is Drude's, unscreened. All electrons are taken to have one mean free path λ, which isn't calculated. Correlations that make electrons heavier are left out.", "These are the figures of the magnetic order that is given, and can change much with that order.", "The remaining notes are on the crystal's structure and ground state.", "r²SCAN puts the magnetic metals Cr, Fe and Co too low in energy beside many of their compounds, so one that has been made can seem unstable, most of all where that element is among its competing phases.", "r²SCAN can give a metal moments that are too large, or that the real one lacks, and can choose the wrong order."], "caution": "The crystal's structure or ground state is in some doubt; see the notes after the results.", "structure": {"cell": {"a": 4.316, "c": 11.466}, "sites": [["V", "2a", 0, 0, 0], ["V", "8g", 0, 0.5, 0.1163], ["Cr", "2b", 0, 0, 0.5], ["Ga", "4e", 0, 0, 0.2502]], "relaxed_in": "r²SCAN", "starting_structure": "a calculated one from the Alexandria database"}, "values": {"plasma_frequency_eV": 2.66, "rms_fermi_velocity_1e5_m_per_s": 2.46, "resistivity_times_mean_free_path_1e-16_ohm_m2": 18.7, "lowest_plasma_frequency_eV": 1.4, "highest_plasma_frequency_eV": 3.11, "resistivity_times_mean_free_path_along_best_axis_1e-16_ohm_m2": 13.7, "resistivity_times_mean_free_path_along_worst_axis_1e-16_ohm_m2": 70.8}, "ground_state": {"method": "r²SCAN", "program": "dft", "energy_above_hull_meV_per_atom": 74, "magnetic_order": "antiferromagnetic"}, "notes_on_the_results": {"notes": ["The plasma frequency is 3.11 eV in the ab plane and 1.40 along c, with a root mean square of 2.66. On their own k-mesh, these sums have 0.60 states per eV and atom at the Fermi level.", "The resistivity times λ is 13.7 × 10⁻¹⁶ Ω m² in the ab plane and 70.8 along c, with a harmonic mean of 18.7.", "The remaining notes are on the crystal's structure and ground state.", "Another structure of this formula, one from OQMD in space group P-4m2, lies 31 meV per atom below the crystal."]}, "run_times": {"this_property": ["r²SCAN single point with band energies, 5 runs (8 atoms, 864 k-points, spin-polarised): from 20 s (bands at 87 k-points) to 41 s (bands at 320 k-points) on 16 vCPUs, summing to 2.7 min.", "BoltzTraP2, band interpolation and Boltzmann transport, 3 runs (8 atoms, 12 bands): from 5 s (87 irreducible k-points) to 8 s (444 irreducible k-points) on 4 vCPUs (AMD EPYC), summing to 19 s.", "Together these used 44 vCPU-minutes."]}}